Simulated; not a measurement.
{"formula": "Mg8Ir4B", "space_group": "Fd-3m", "property": "optical response and colour of a metal", "method": {"name": "r²SCAN", "program": "dft", "known_error": "In our tests on 21 metals, its reflectance near 633 nm missed the measured one by 4 percentage points in the median, but by 19 to 28 in copper, TiN and AuAl₂, and in an earlier test by 38 in VN."}, "notes": ["The spectrum is that of independent particles, without local fields or spin–orbit coupling. The free electrons' damping isn't calculated, but taken as 0.1 eV. The transitions between bands are smeared by 0.1 eV, and their lifetimes, which would smooth peaks and dips, are left out.", "A reflectance is a flat surface's at normal incidence, and the colour is that of its mirror reflection in daylight. They and ε are means over polarisations. The film is free-standing and has that mean ε, and the sunlight is AM1.5G. The sphere is far smaller than the wavelength, and a value for a range is a mean over photon energy.", "The lowest plasmon is taken as the first energy at which ε₁ rises through zero with an ε₂ under 2, or under 5 if that zero is sharp. The strongest peak of energy loss can lie far higher. Over 8 eV ε₁ often grazes zero, so the plasmon can be many eV wide, and another zero could have counted. Its energy hasn't been tested against measurement."], "values": {"unscreened_plasma_energy_of_free_electrons_eV": 3.08, "lowest_plasmon_eV": 14.88, "interband_onset_eV": null, "reflectance_percent": {"450 nm": 56, "550 nm": 61, "633 nm": 58, "650 nm": 58}, "permittivity_at_633_nm": {"ε1": -1.8, "ε2": 25}, "interband_ε2": {"0.5 eV": 60, "0.75 eV": 43, "1 eV": 33, "1.25 eV": 24, "1.5 eV": 21, "2 eV": 24, "3 eV": 11, "5 eV": 4.7}, "plasmonic_quality_−ε1/ε2_at_633_nm": 0.07, "colour_CIELAB": {"L*": 82, "a*": -2, "b*": 3, "C*": 4}, "sunlight_absorbed_by_an_opaque_piece_percent": 40, "daylight_through_a_10_nm_film_percent": 21, "absorption_of_a_small_sphere_in_water_um2_per_um3": {"400 to 700 nm": 17, "700 to 1350 nm": 5.7}, "mean_interband_ε2_from_800_to_2500_nm": 34}, "structure": {"origin_choice": 2, "cell": {"a": 12.157}, "sites": [["Mg", "16c", 0, 0, 0], ["Mg", "48f", 0.4195, 0.125, 0.125], ["Ir", "32e", 0.2224, 0.2224, 0.2224], ["B", "8a", 0.125, 0.125, 0.125]], "relaxed_in": "r²SCAN", "starting_structure": "a guess, made by putting other elements into another crystal's structure, and relaxing or resizing it with learned potentials"}, "ground_state": {"method": "r²SCAN", "program": "dft", "energy_above_hull_meV_per_atom": 15, "magnetic_order": "none"}, "notes_on_the_results": {"notes": ["The mean ε₁ first rises through zero at 1.46 eV, but with an ε₂ of 21 that is too damped to count as a plasmon. The lowest zero that is sharp, or has little loss, is the plasmon at 14.88 eV.", "The mean ε₂ of the transitions between bands is already over 1 at 0.3 eV, the lowest energy that is looked at, so no onset is given. A clear window, in which it stays under 1 just above the plasmon, is looked for only where the plasmon lies under 5 eV.", "The absorption of a small sphere of it in water has no strong, clear peak between 0.5 and 5 eV, but rises to 114 μm² per μm³ by 5 eV. The sphere's plasmon needs ε₁ near −3.5 and a small ε₂."]}, "run_times": {"this_property": ["r²SCAN single point with independent-particle optics (26 atoms, 5×5×5 k-mesh, 324 bands, k·p interpolation between the k-points): 3.2 min on 4 vCPUs (Intel Xeon)."]}}